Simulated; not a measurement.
{"formula": "SrMoO3", "space_group": "P4/mmm", "property": "vacancy", "of": {"defect": "Mo vacancy", "charge": 0}, "method": {"name": "r²SCAN+U (U = 2.7 eV on Mo) supercell, relaxed in a fixed cell", "program": "dft"}, "notes": ["The remaining notes are on the crystal's structure and ground state.", "r²SCAN+U can choose the wrong magnetic order, or give one to a crystal that really has none.", "With a U, an order of the d orbitals can distort a crystal far more than it really does."], "caution": "The crystal's structure or ground state is in some doubt; see the notes after the results.", "values": {"formation_energy_with_its_atom_put_in_its_element_eV": null, "element_as": null, "change_of_net_moment_muB": null}, "structure": {"cell": {"a": 4.065, "c": 3.902}, "sites": [["Sr", "1a", 0, 0, 0], ["Mo", "1d", 0.5, 0.5, 0.5], ["O", "1c", 0.5, 0.5, 0], ["O", "2e", 0, 0.5, 0.5]], "relaxed_in": "r²SCAN+U (U = 2.7 eV on Mo)", "starting_structure": "a calculated one from the Materials Project"}, "ground_state": {"method": "r²SCAN+U", "program": "dft", "energy_above_hull_meV_per_atom": 30, "magnetic_order": "antiferromagnetic"}, "notes_on_the_results": {"notes": ["Its energy isn't settled. The crystal itself has a lower form, into which the defect lets it relax. With the atom put back, the supercell of 80 atoms relaxes to 10 meV per atom under the crystal, or 0.82 eV in all. There O has moved furthest, by 0.07 Å, and to within 0.1 Å the space group is I4/mmm. It changes the moments of atoms over 5.6 Å away by up to 0.4 μB, so the supercell has left the crystal's magnetic state. In a supercell of 80 atoms that repeats every 11.3 Å, the calculation gave 2.42 eV for the vacancy, against Mo's fitted energy. The vacancy is set against the supercell relaxed without it, which lies 0.82 eV under the undistorted crystal. The cell's net moment changed by 1.91 μB. A lone vacancy's energy in this crystal may be very different, so nothing here counts as a value. A learned potential (PET-OMat) finds the crystal itself ready to distort, as DFT does, so DFT started from the undistorted crystal. Other minima weren't looked for, and one may be lower.", "The remaining notes are on the crystal's structure and ground state.", "The crystal's relaxation began in space group Pm-3m with 5 atoms in the primitive cell, and didn't keep that symmetry.", "The crystal lies 30 meV per atom above another structure of this formula, one from the Materials Project in space group P-1.", "The crystal comes out as a metal with its U, which suits insulators: a U favours moments, and an order of charges or orbitals that would open a gap can be missed."]}, "run_times": {"this_property": ["The learned potential PET-OMat, relaxations of a supercell with a vacancy (79 atoms, 1 defect position): 31 s on 16 vCPUs (AMD EPYC).", "r²SCAN+U relaxation in a fixed cell, with its SCF unconverged (79 atoms, 16 k-points, spin-polarised, 1 step): 9.1 min on 16 vCPUs (AMD EPYC).", "r²SCAN+U relaxation in a fixed cell (79 atoms, 16 k-points, spin-polarised, 8 steps): 25 min on 32 vCPUs (AMD EPYC).", "r²SCAN+U relaxation in a fixed cell (80 atoms, 16 k-points, spin-polarised, 9 steps): 12 min on 16 vCPUs (AMD EPYC).", "r²SCAN+U single point, 2 runs (spin-polarised): 18 s (10 atoms, 1,000 k-points) and 7.1 min (79 atoms, 5×5×5 k-mesh) on 16 vCPUs (AMD EPYC).", "r²SCAN+U single point (10 atoms, 128 k-points, spin-polarised): 12 s on 4 vCPUs (AMD EPYC).", "r²SCAN+U single point (80 atoms, 5×5×5 k-mesh, spin-polarised): 16 min on 32 vCPUs (AMD EPYC).", "r²SCAN+U single point, with its SCF unconverged (80 atoms, 5×5×5 k-mesh, spin-polarised): 22 min on 16 vCPUs (AMD EPYC).", "Together these used 35 vCPU-hours.", "Its runs, timed or not, include those on the perfect crystal, but not any shared ones behind its element's energy."]}}